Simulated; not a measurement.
{"formula": "In2Te3", "space_group": "I4_1md", "property": "Seebeck coefficient against doping and temperature", "of": {"carriers": "holes"}, "method": {"name": "Boltzmann equation at a constant relaxation time, on r²SCAN's bands with spin–orbit coupling and without rVV10", "program": "The DFT code and BoltzTraP2 26.3.1", "known_error": "In our only tests with gaps over 1 eV in r²SCAN, on three oxides and TiCoSb, whose gaps reach 2.2 eV, it fell short of all 14 measured coefficients, typically by a third."}, "notes": ["BoltzTraP2 interpolated the bands from 129 k-points that symmetry leaves distinct, and misses further points near the edges by about 1 meV.", "Each mass is that of one parabolic band with as many holes and the same conductivity or Seebeck coefficient.", "The values without an axis are for grains of all orientations side by side.", "While one sign of carrier conducts, the coefficient depends on how the relaxation time changes with energy, and not on its length. The second set of values has scattering in proportion to the density of states, which in doped crystals missed measurements by more, nearly always falling short, and sometimes had the wrong sign.", "Doping only moves the Fermi level in the static crystal's bands, which is crude at 10²¹ per cm³. Phonon drag and polarons are left out, and whether the crystal can be so doped or so heated isn't calculated.", "The remaining notes are on the crystal's structure and ground state.", "The gap in r²SCAN+rVV10 is typically 20 to 30% too narrow, by our tests.", "With spin–orbit coupling a gap in r²SCAN+rVV10 is usually too narrow, so it needn't be nearer the real one than the gap without."], "caution": "Some of these results are doubtful; see the notes after them.", "structure": {"cell": {"a": 8.071, "c": 12.424}, "sites": [["In", "8b", 0, 0.2342, 0], ["Te", "4a", 0, 0, 0.6119], ["Te", "8b", 0, 0.2385, 0.2251]], "relaxed_in": "r²SCAN+rVV10", "starting_structure": "a calculated one from the Alexandria database"}, "values": {"net_doping_per_cm3": [1e+18, 1e+19, 1e+20, 1e+21], "seebeck_coefficient_microvolt_per_K": {"300 K": [393, 208, 86, 38], "600 K": [522, 329, 170, 71], "900 K": [606, 412, 232, 95]}, "seebeck_coefficient_with_scattering_by_density_of_states_microvolt_per_K": {"300 K": [318, 135, 20, 3], "600 K": [425, 232, 73, 10], "900 K": [498, 302, 125, 20]}, "seebeck_coefficient_by_axis_microvolt_per_K": {"a": {"300 K": [390, 204, 82, 41], "600 K": [518, 324, 166, 75], "900 K": [604, 410, 232, 100]}, "c": {"300 K": [416, 232, 106, 25], "600 K": [550, 356, 186, 48], "900 K": [615, 422, 235, 67]}}, "conductivity_over_relaxation_time_1e18_per_ohm_m_s": {"300 K": [0.058, 0.54, 3.7, 25], "600 K": [0.041, 0.4, 3.3, 23], "900 K": [0.032, 0.32, 2.9, 21]}, "conductivity_over_relaxation_time_by_axis_1e18_per_ohm_m_s": {"a": {"300 K": [0.077, 0.71, 4.7, 30], "600 K": [0.053, 0.51, 4.2, 29], "900 K": [0.041, 0.4, 3.6, 26]}, "c": {"300 K": [0.02, 0.19, 1.7, 13], "600 K": [0.018, 0.17, 1.7, 12], "900 K": [0.015, 0.15, 1.4, 9.8]}}, "undoped_seebeck_coefficient_microvolt_per_K": {"900 K": -102}, "undoped_seebeck_coefficient_with_scattering_by_density_of_states_microvolt_per_K": {"900 K": 300}, "undoped_seebeck_coefficient_by_axis_microvolt_per_K": {"a": {"900 K": -11}, "c": {"900 K": -392}}, "undoped_conductivity_over_relaxation_time_1e18_per_ohm_m_s": {"900 K": 0.0021}, "undoped_conductivity_over_relaxation_time_by_axis_1e18_per_ohm_m_s": {"a": {"900 K": 0.0024}, "c": {"900 K": 0.0015}}, "undoped_carriers_of_each_sign_per_cm3": {"900 K": 2.9e+16}, "fermi_level_below_the_valence_band_top_eV": {"300 K": [-0.05, 0.01, 0.12, 0.36], "600 K": [-0.18, -0.06, 0.09, 0.34], "900 K": [-0.34, -0.16, 0.04, 0.31]}, "conductivity_mass_in_electron_masses": {"300 K": [0.49, 0.52, 0.76, 1.1], "600 K": [0.69, 0.71, 0.84, 1.2], "900 K": [0.87, 0.88, 0.97, 1.4]}, "seebeck_mass_in_electron_masses": {"300 K": [0.46, 0.48, 0.65, 1.3], "600 K": [0.63, 0.64, 0.79, 1.2], "900 K": [0.81, 0.82, 0.91, 1.1]}, "highest_power_factor_over_relaxation_time_1e10_W_per_m_K2_s": {"300 K": 4.2, "600 K": 13, "900 K": 21}, "doping_at_that_power_factor_per_cm3": {"300 K": 5e+20, "600 K": 5e+20, "900 K": 5e+20}, "seebeck_coefficient_at_that_power_factor_microvolt_per_K": {"300 K": 54, "600 K": 96, "900 K": 134}, "with_a_coefficient_of_at_least_100_microvolt_per_K": {"highest_power_factor_over_relaxation_time_1e10_W_per_m_K2_s": {"300 K": 2.7, "600 K": 13}, "doping_at_that_power_factor_per_cm3": {"300 K": 4e+19, "600 K": 5e+20}, "seebeck_coefficient_at_that_power_factor_microvolt_per_K": {"300 K": 125, "600 K": 101}}, "gap_of_these_bands_eV": 1.31}, "ground_state": {"method": "r²SCAN+rVV10", "program": "dft", "energy_above_hull_meV_per_atom": 39, "magnetic_order": "none"}, "notes_on_the_results": {"notes": ["The bands have a gap of 1.31 eV, against a gap of 1.52 eV without spin–orbit coupling.", "Within 0.3 eV of their top, the valence bands have maxima at Γ (one valley) and at Γ (one valley, 0.19 eV lower).", "The undoped values hang on the gap, and the coefficient above all on the assumption that electrons and holes have the same relaxation time. At 900 K the two sets disagree even in its sign, so the bands alone don't settle it. At 900 K they hold only for a perfect crystal, since a real one's defects can outnumber so few carriers. At 300 and 600 K the gap is too wide for the sums to give them.", "The highest power factor is sought among the dopings of 10¹⁷ to 10²¹ per cm³ that give the coefficient the carriers' own sign, and leave the Fermi level within 0.5 eV of the gap. At 300 and 600 K its coefficient is under 100 μV/K in size, so the carriers' own conduction of heat would leave a poor thermoelectric.", "The remaining notes are on the crystal's structure and ground state.", "The crystal lies 39 meV per atom above another structure of this formula, one from our own calculations in space group Cc."]}, "run_times": {"this_property": ["r²SCAN single point, 2 runs (10 atoms): 11 s (3×3×3 k-mesh) and 19 s (5×5×5 k-mesh) on 4 vCPUs (AMD EPYC).", "r²SCAN single point with band energies, 2 runs (10 atoms, 3×3×3 k-mesh): 14 s (bands at 8 k-points) and 30 s (bands at 37 k-points) on 4 vCPUs (AMD EPYC).", "r²SCAN+SOC single point with band energies, 3 runs (10 atoms, 3×3×3 k-mesh): from 21 s (bands at 18 k-points) to 54 s (bands at 81 k-points) on 16 vCPUs (AMD EPYC), summing to 1.9 min.", "BoltzTraP2, band interpolation and Boltzmann transport (10 atoms, 16 bands, 129 irreducible k-points): 4 s on 4 vCPUs (AMD EPYC).", "BoltzTraP2, band interpolation and search for valleys (10 atoms, 16 bands, 129 irreducible k-points): 2 s on 4 vCPUs (AMD EPYC).", "Together these used 36 vCPU-minutes."]}}